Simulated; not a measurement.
{"formula": "La4CuAg", "space_group": "P4/mmm", "property": "orbital make-up of the electronic states", "method": {"name": "r²SCAN, with Löwdin's projections of the states", "program": "our DFT code", "known_error": "In our tests on 61 crystals, our DFT code and VASP agreed within 0.05 eV on a centre and 1 point on a share nine times in ten, but another choice of orbitals often changes a share by 10 to 60% of itself, and typically moves a centre by 0.1 eV, or by 0.3 for an early metal's d and 0.7 for a metal's p."}, "notes": ["Our DFT code projects the states on free atoms' orbitals, made orthogonal by Löwdin's method, and our own script averages over energy, so counts and shares are approximate.", "A shell's centre is the mean energy of the middle 80% of its filled states, over all its element's atoms, and its marks are the means around their 10% and 90% points. Its count includes its share of the bonds, so a formally empty shell has one too.", "Energies are from the Fermi level, and states are counted down to −12 eV, or −17 for La 5d. A shell may have gaps between its marks, so its centre is a mean and needn't be a level. Weight in a distant band can pull a mark far out, and the centre too.", "Densities of states are of both spins, and are converged to about 5%, except beside narrow peaks and in dips. Those at the Fermi level are averaged over about 0.1 eV, so beside a steep edge they take in its tail.", "The rest of the states lies in shells that aren't named, such as most elements' outer s, or in no orbital, as between the atoms. Most metals' empty p shells aren't projected on, so their neighbours' counts and shares take in part of that weight.", "The d shell of La is wide enough to take in part of the neighbours' states, so its weight in the filled states and at the Fermi level can be too high.", "The f shell of La is empty in the free atom, so its count is mixed in from other states, and its weight in the filled states and at the Fermi level depends much on the projection.", "The remaining notes are on the crystal's structure and ground state.", "r²SCAN can give a metal moments that are too large, or that the real one lacks, and can choose the wrong order."], "structure": {"cell": {"a": 3.764, "c": 12.813}, "sites": [["La", "2g", 0, 0, 0.3504], ["La", "2h", 0.5, 0.5, 0.1337], ["Cu", "1a", 0, 0, 0], ["Ag", "1d", 0.5, 0.5, 0.5]], "relaxed_in": "r²SCAN", "starting_structure": "a calculated one from the Alexandria database"}, "values": {"filled_shells": {"La 5d": {"electrons_per_atom": 2.3, "centre_eV": -1.27, "lower_mark_eV": -3.5, "upper_mark_eV": -0.2}, "La 4f": {"electrons_per_atom": 0.1, "centre_eV": -1.0, "lower_mark_eV": -3.6, "upper_mark_eV": -0.1}, "Cu 3d": {"electrons_per_atom": 9.7, "centre_eV": -2.97, "lower_mark_eV": -3.2, "upper_mark_eV": -2.7}, "Ag 4d": {"electrons_per_atom": 9.7, "centre_eV": -5.08, "lower_mark_eV": -5.3, "upper_mark_eV": -4.8}}, "states_at_the_fermi_level_per_eV_per_atom": 0.98, "mean_states_per_eV_per_atom_in_ranges_from_the_fermi_level": {"−1.5 to 0 eV": 0.97, "−0.3 to 0 eV": 0.9, "0 to 0.3 eV": 0.94, "0 to 1.5 eV": 1.33}, "shares_at_the_fermi_level_percent": {"La 5d": 73, "La 4f": 8, "Cu 3d": 2, "Ag 4d": 1, "the rest": 16}, "states_at_the_fermi_level_per_eV_per_atom_of_its_element": {"La 5d": 1.08, "La 4f": 0.11, "Cu 3d": 0.14, "Ag 4d": 0.072}}, "ground_state": {"method": "r²SCAN", "program": "our DFT code", "energy_above_hull_meV_per_atom": 21, "magnetic_order": "ferromagnetic"}, "notes_on_the_results": {"notes": ["Within 1.5 eV of the Fermi level the density of states, per eV and atom and averaged over about 0.1 eV, is highest (2.30) at the upper end of that range. Within 1.5 eV of the Fermi level it is lowest (0.65) at the lower end of that range."]}, "run_times": {"this_property": ["Our DFT code, r²SCAN single point with density of states (6 atoms, 300 k-points, 1,620-point k-mesh for the density of states, spin-polarised): 31 s on 16 vCPUs (AMD EPYC)."]}}